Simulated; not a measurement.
{"formula": "PtSe2Cl2", "space_group": "C2/m", "property": "refractive index and optical absorption", "method": {"name": "r²SCAN+rVV10 by independent particles, moved to HSE06's gap, without excitons, local fields, phonons or spin–orbit coupling", "program": "dft", "known_error": "In our tests on 54 crystals with direct gaps over 1.2 eV, it missed the refractive index measured below the gap by 3% on average, while Abbe numbers were about a quarter too high, and absorption near the edge was often only half the measured."}, "notes": ["Local fields would lower the index and the absorption most for light polarised perpendicular to its layers. In our tests on four layered semiconductors, that index less the one within the layers was 0.2 to 0.6 too high, so a large birefringence may be half the real one, and a small one many times too small or of the wrong sign. If p, d or f levels of Pt form a band edge, spin–orbit coupling mixes them, which can brighten a weak or forbidden transition, though not one that parity forbids, and can shrink the spread between polarisations.", "The onsets share the error of HSE06's gap. We have no test on such crystals, and in our tests on nine compounds of Pd, Pt or Ir without moments, none an oxide, fluoride or chloride, HSE06 missed the measured gap by 0.3 eV on average, either way.", "Coordinates of k are in the reciprocal axes of the conventional cell.", "The remaining notes are on the crystal's structure and ground state.", "In our tests on compounds of Rh, Ir, Pd, Pt or Au with oxygen or a halogen, the gap in r²SCAN+rVV10 was typically 30 to 50% narrower than HSE06's, which may itself be too wide."], "values": {"refractive_index_at_long_wavelengths": 3.18, "electronic_permittivity": 10.2, "refractive_index_at_589_nm": 4.49, "refractive_index_at_589_nm_by_polarisation": {"at 22° from a": 2.96, "along b": 5.28, "at 13° from c": 5.22}, "birefringence_at_long_wavelengths": 0.848, "birefringence_at_589_nm": 2.312, "abbe_number": null, "onset_of_direct_absorption_at_1_per_μm_eV": 1.76, "onset_above_band_gap_eV": 0.21, "onset_of_direct_absorption_at_10_per_μm_eV": 1.94, "direct_absorption_at_589_nm_per_μm": 20, "efficiency_of_an_ideal_solar_cell_0.5_μm_thick_by_direct_absorption_percent": 24.1}, "structure": {"cell": {"a": 13.254, "b": 3.736, "c": 4.639, "beta": 98.43}, "sites": [["Pt", "2a", 0, 0, 0], ["Se", "4i", 0.4365, 0, 0.2892], ["Cl", "4i", 0.1655, 0, 0.253]], "relaxed_in": "r²SCAN+rVV10", "starting_structure": "a calculated one from the Alexandria database"}, "ground_state": {"method": "r²SCAN+rVV10", "program": "dft", "energy_above_hull_meV_per_atom": 0, "magnetic_order": "none"}, "notes_on_the_results": {"notes": ["Every transition is moved up by 0.45 eV, which makes the least direct gap 1.72 eV, as in HSE06. The band gap in HSE06 is 1.54 eV, and without phonons nothing is absorbed between the two.", "The transition across r²SCAN+rVV10's least direct gap, at the zone-boundary point k = (1, 0, −0.5), is weak: its Kane energy 2|p|²/m is 0.76 eV, as a mean over polarisations. The first transition at that point whose mean Kane energy is 1 eV or more lies 0.10 eV higher.", "Some polarisation reaches 1 per μm at 1.73 eV, and at 2.08 eV all of them do, a spread of 0.36 eV. The first polarisation lies at 37° from a and the last at 30° from a, 67° apart.", "Up to 9 eV, the mean ε₂, smoothed by 0.1 eV, has peaks of 16 at 2.4 eV, 9.3 at 5.2 eV and 4.2 at 7.3 eV.", "Light of 589 nm lies above the direct gap, so the index there is the real part of a complex one, which we haven't tested and which can change fast with the wavelength. The mean index doesn't rise from 656 nm to 486, where it is 4.20 and 3.66, so it has no Abbe number.", "The mean indices, the absorption, its onsets and the efficiency are from n and k averaged over the three principal polarisations, whose permittivities are the eigenvalues of the complex tensor. The electronic permittivity is the mean of those eigenvalues in the static limit, and so needn't be the mean index squared. At 589 nm the three polarisations have indices of 2.97, 5.22 and 5.28, and coefficients 4πk/λ of 1.6, 18 and 39 per μm. The onsets that are given for single polarisations are for linear ones, which needn't be these. Where the polarisations differ much, a real film or powder can be far from their mean, depending on its grains' size and orientation.", "Sunlight (AM1.5G) offers 27.5 mA/cm² above the band gap of 1.54 eV, of which a film 500 nm thick on a mirror, with no reflection at its front, absorbs 21.1 by direct transitions. With only the radiative loss of a perfect absorber with that gap, a film's efficiency would be 24.1%."]}, "run_times": {"this_property": ["HSE06 single point with band energies (5 atoms, 144 k-points, bands at 5 k-points): 22 s on 16 vCPUs (Intel Xeon).", "r²SCAN+rVV10 single point with independent-particle optics (5 atoms, 162 k-points, 59 bands, k·p interpolation between the k-points): 19 s on 4 vCPUs (Intel Xeon).", "r²SCAN+rVV10 single point with independent-particle optics (5 atoms, 162 k-points, 1 k-point for the optics, 14 empty bands): 13 s on 4 vCPUs (Intel Xeon).", "Together these used 8.0 vCPU-minutes."]}}